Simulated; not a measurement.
{"formula": "Rb3Pm2TmTe6", "space_group": "C2/m", "property": "refractive index and optical absorption", "method": {"name": "r²SCAN+rVV10 by independent particles, moved to HSE06's gap, without excitons, local fields, phonons or spin–orbit coupling", "program": "our DFT code", "known_error": "We have no test with 4f electrons held in the core, and in our tests on 54 other crystals with direct gaps over 1.2 eV, it missed the refractive index measured below the gap by 3% on average."}, "notes": ["If p, d or f levels of Te form a band edge, spin–orbit coupling mixes them, which can brighten a weak or forbidden transition, though not one that parity forbids. The 4f electrons of Pm and Tm are held in the core, so every transition from or to them is missing, and the real crystal can absorb light below these onsets.", "Spin–orbit coupling, which is left out, may lower the onsets.", "The onsets share the error of HSE06's gap. In our tests on six semiconductors with 4f electrons in the core, HSE06's gap was narrower than the measured one, mostly an edge of absorption, by 0.35 eV on average and by up to 0.6.", "Coordinates of k are in the reciprocal axes of the conventional cell.", "The remaining notes are on the crystal's structure and ground state.", "Pm and Tm are calculated as trivalent, with their 4f electrons held in the core, so those moments and levels are left out. Their PAW files are pslibrary's, regenerated with an added f projector that was set by agreement with VASP.", "Tm's empty 4f level may really lie below the conduction band, and narrow the gap.", "The ground state leaves out spin–orbit coupling, which may narrow its gap.", "The gap in r²SCAN+rVV10 is typically 20 to 30% too narrow, by our tests."], "structure": {"cell": {"a": 7.848, "b": 13.594, "c": 8.836, "beta": 107.23}, "sites": [["Rb", "2a", 0, 0, 0], ["Rb", "4g", 0, 0.3302, 0], ["Pm", "4h", 0, 0.1662, 0.5], ["Tm", "2d", 0, 0.5, 0.5], ["Te", "4i", 0.2442, 0, 0.705], ["Te", "8j", 0.23, 0.3378, 0.7036]], "relaxed_in": "r²SCAN+rVV10", "starting_structure": "a calculated one from the Alexandria database"}, "values": {"refractive_index_at_long_wavelengths": 2.48, "electronic_permittivity": 6.14, "refractive_index_at_589_nm": 2.78, "refractive_index_at_589_nm_by_polarisation": {"perpendicular to the ab plane": 2.58, "along b": 2.88, "along a": 2.88}, "birefringence_at_long_wavelengths": 0.164, "birefringence_at_589_nm": 0.302, "abbe_number": null, "onset_of_direct_absorption_at_1_per_μm_eV": 2.77, "onset_above_band_gap_eV": 0.84, "onset_of_direct_absorption_at_10_per_μm_eV": 2.86, "direct_absorption_at_589_nm_per_μm": 0, "efficiency_of_an_ideal_solar_cell_0.5_μm_thick_by_direct_absorption_percent": 5.2}, "ground_state": {"method": "r²SCAN+rVV10", "program": "our DFT code", "energy_above_hull_meV_per_atom": 2, "magnetic_order_without_4f_moments": "none"}, "notes_on_the_results": {"notes": ["Every transition is moved up by 0.41 eV, which makes the least direct gap 2.53 eV, as in HSE06. The band gap in HSE06 is 1.92 eV, and without phonons nothing is absorbed between the two.", "The transition across r²SCAN+rVV10's least direct gap, at a point near k = (0, 0.89, 0), is forbidden or nearly so: its Kane energy 2|p|²/m is under 0.01 eV. The first transition at that point whose mean Kane energy is 1 eV or more lies 0.34 eV higher.", "The polarisations' onsets lie close together: their spread, from where one reaches 1 per μm to where all do, is 0.06 eV.", "Up to 10 eV, the mean ε₂, smoothed by 0.1 eV, has peaks of 11 at 3.1 eV and 8.8 at 5.3 eV.", "The mean index rises by 0.4035 from 656 to 486 nm, for an Abbe number of 4.4, which doesn't count, since the crystal absorbs at or near those wavelengths.", "Sunlight (AM1.5G) offers 16.4 mA/cm² above the band gap of 1.92 eV, of which a film 500 nm thick on a mirror, with no reflection at its front, absorbs 3.5 by direct transitions. With only the radiative loss of a perfect absorber with that gap, a film's efficiency would be 5.2%. With so indirect a gap a real film also absorbs with a phonon's help, as silicon does, and could be far more efficient."]}, "run_times": {"this_property": ["Our DFT code, HSE06 single point with band energies (12 atoms, 3×3×3 k-mesh, bands at 9 k-points): 5.9 min on 16 vCPUs (Intel Xeon).", "Our DFT code, r²SCAN+rVV10 single point with independent-particle optics (12 atoms, 36 k-points, 169 bands, k·p interpolation between the k-points): 2.5 min on 4 vCPUs (Intel Xeon).", "Our DFT code, r²SCAN+rVV10 single point with independent-particle optics (12 atoms, 36 k-points, 1 k-point for the optics, 41 empty bands): 64 s on 4 vCPUs (Intel Xeon).", "Together these used 1.8 vCPU-hours."]}}